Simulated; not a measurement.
{"formula": "Mg6Ag5Sn", "space_group": "Immm", "property": "Mössbauer parameters", "of": {"nucleus": "119Sn"}, "method": {"name": "r²SCAN", "program": "dft", "known_error": "In our tests its isomer shifts missed 27 measured ones by 0.12 mm/s on average, and its splittings were typically a quarter off, and too large for tin(II)."}, "notes": ["The parameters are for atoms at rest. Velocities are for the γ ray of 23.87 keV.", "The isomer shift is against CaSnO₃ or SnO₂, from the density at the nucleus by a straight line that is fitted to the measured shifts of 27 sites. How well it ranks similar crystals hasn't been tested.", "Spin–orbit coupling is left out, which can move the gradients at and beside Sn. In our tests it moved some heavy elements' by next to nothing, and Bi's in Bi₂Se₃ by over half."], "caution": "Some of these results are doubtful; see the notes after them.", "structure": {"cell": {"a": 4.645, "b": 6.942, "c": 14.007}, "sites": [["Mg", "4g", 0, 0.2318, 0], ["Mg", "8l", 0, 0.2586, 0.328], ["Ag", "2b", 0, 0.5, 0.5], ["Ag", "4i", 0, 0, 0.1668], ["Ag", "4j", 0.5, 0, 0.3357], ["Sn", "2c", 0.5, 0.5, 0]], "relaxed_in": "r²SCAN", "starting_structure": "a calculated one from the Alexandria database"}, "values": {"sites": {"Sn": {"isomer_shift_mm_per_s": 2.17, "quadrupole_splitting_mm_per_s": null}}}, "ground_state": {"method": "r²SCAN", "program": "dft", "energy_above_hull_meV_per_atom": 28, "magnetic_order": "none"}, "notes_on_the_results": {"notes": ["At Sn the quadrupole splitting comes out as 0.16 mm/s in size. That isn't given as a value, since a coarser mesh of k-points changes it by 0.06 mm/s."]}, "run_times": {"this_property": ["r²SCAN single point with electric field gradients, 2 runs (12 atoms): 8 s (432 k-points) and 19 s (960 k-points) on 16 vCPUs (AMD EPYC)."]}}